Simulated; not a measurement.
{"formula": "BaAu5", "space_group": "R32", "property": "electric field gradients and quadrupole couplings", "method": {"name": "r²SCAN", "program": "dft", "known_error": "These runs use's own PAW data, which differ from the ground state's."}, "notes": ["The gradients are for atoms at rest. Vzz is the tensor's principal value of largest size. A coupling is the size of eQVzz/h, for the isotope's tabulated quadrupole moment Q (Stone, IAEA, INDC(NDS)-0833, 2021). A site's number counts its element's sites in the structure's order.", "Spin–orbit coupling is left out, which can move the gradients at and beside Au. In our tests it moved some heavy elements' by next to nothing, and Bi's in Bi₂Se₃ by over half."], "caution": "Some of these results are doubtful; see the notes after them.", "values": {"sites": {"Ba": {"Vzz_1e21_V_per_m2": -5.06, "asymmetry": 0.0, "isotope": "137Ba", "quadrupole_coupling_size_MHz": 28.8, "highest_NQR_line_MHz": 14.4}, "Au1": {"Vzz_1e21_V_per_m2": -4.24, "asymmetry": 0.0, "Vzz_axis": "along c", "isotope": "197Au", "quadrupole_coupling_size_MHz": 56.1, "highest_NQR_line_MHz": 28.0}, "Au2": {"Vzz_1e21_V_per_m2": 20.7, "asymmetry": 0.01, "Vzz_axis": "at 69° to its shortest bond (to Au)", "isotope": "197Au", "quadrupole_coupling_size_MHz": 273, "highest_NQR_line_MHz": 137}}}, "structure": {"cell": {"a": 6.367, "c": 11.941}, "sites": [["Ba", "3a", 0, 0, 0], ["Au", "6c", 0, 0, 0.293], ["Au", "9e", 0.252, 0, 0.5]], "relaxed_in": "r²SCAN", "starting_structure": "a guess, made by putting other elements into a known structure and scaling its cell"}, "ground_state": {"method": "r²SCAN", "program": "dft", "energy_above_hull_meV_per_atom": 200, "magnetic_order": "none"}, "notes_on_the_results": {"notes": ["By Löwdin's projections in the DFT code, Au1's d orbitals hold 9.77 electrons, and dxy + dx²−y² − (dxz + dyz)/2 − dz² is +0.02, with z along the axis of Vzz; Au2's d orbitals hold 9.75 electrons, and dxy + dx²−y² − (dxz + dyz)/2 − dz² is 0.00, with z along the axis of Vzz. These counts move charge from anions to cations, so they compare only between sites with like neighbours, and to about 0.03 electron. A positive imbalance makes Vzz more positive, but uneven p orbitals, which aren't counted, often outweigh it.", "The gradient at Au1 and Au2 is less sure than the known error says. Those of linear gold(I) were 11 to 38% too small, and those of square-planar gold(III) up to 1.9 mm/s off, most of all where the measured one is near zero.", "At Ba, a coarser mesh of k-points may change the gradient by up to a quarter, or by 0.04 × 10²¹ V/m² where it is small.", "The remaining notes are on the crystal's structure and ground state.", "The crystal's relaxation moved far from the starting structure.", "The crystal lies 200 meV per atom above another structure of this formula, a measured one (COD 1510547) in space group P6/mmm."]}, "run_times": {"this_property": ["r²SCAN single point with electric field gradients (6 atoms, 3,200 k-points): 3.3 min on 4 vCPUs (Intel Xeon).", "r²SCAN single point with electric field gradients on a coarser k-mesh as a check (6 atoms, 1,400 k-points): 68 s on 4 vCPUs (Intel Xeon).", "r²SCAN single point (6 atoms, 9×9×9 k-mesh): 41 s on 4 vCPUs (Intel Xeon).", "Together these used 20 vCPU-minutes."]}}